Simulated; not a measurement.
{"formula": "NaH2PO4·2H2O", "space_group": "P2_12_12_1", "property": "spin–orbit splittings at the band edges", "method": {"name": "r²SCAN with spin–orbit coupling", "program": "dft", "known_error": "In our tests on 11 semiconductors with no atom heavier than tellurium, r²SCAN's split-off energies were typically 5% under the measured ones (in Carrier and Wei, arXiv:cond-mat/0403409), while its gaps are usually too narrow, and its spin splittings have had only one test against measurement (Sakano et al., arXiv:1205.3005)."}, "notes": ["The bands, and so the gap, were made self-consistent with spin–orbit coupling, with no atom moved.", "The remaining notes are on the crystal's structure and ground state.", "The gap in r²SCAN is typically 20 to 30% too narrow, by our tests."], "structure": {"cell": {"a": 6.548, "b": 7.183, "c": 11.259}, "sites": [["Na", "4a", 0.2175, 0.1091, 0.4216], ["H", "4a", 0.0143, 0.4347, 0.3766], ["H", "4a", 0.0159, 0.0959, 0.6518], ["H", "4a", 0.0936, 0.4713, 0.5039], ["H", "4a", 0.1244, 0.6495, 0.2556], ["H", "4a", 0.1427, 0.4709, 0.1802], ["H", "4a", 0.2252, 0.2654, 0.9669], ["P", "4a", 0.0419, 0.7839, 0.6517], ["O", "4a", 0.0236, 0.3785, 0.4554], ["O", "4a", 0.0452, 0.5453, 0.2264], ["O", "4a", 0.0528, 0.7741, 0.7847], ["O", "4a", 0.0687, 0.9872, 0.6022], ["O", "4a", 0.1823, 0.2204, 0.8846], ["O", "4a", 0.1977, 0.6653, 0.5861]], "relaxed_in": "r²SCAN", "starting_structure": "a measured one from the Crystallography Open Database"}, "values": {"r²SCAN_gap_without_the_coupling_eV": 6.02, "r²SCAN_gap_with_the_coupling_eV": 6.02, "valence_top_at": "Γ", "conduction_bottom_at": "Γ", "valence_spin_splitting_meV": 0, "valence_spin_splitting_coefficient_α_eV_Å": "under 0.05", "conduction_spin_splitting_meV": 0, "conduction_spin_splitting_coefficient_α_eV_Å": "under 0.05"}, "ground_state": {"method": "r²SCAN", "program": "dft", "energy_above_hull_meV_per_atom": 0, "magnetic_order": "none"}, "notes_on_the_results": {"notes": ["Without the coupling, neither edge is a threefold level that lies clear of the other bands, so no split-off energy is given.", "Spins at the valence edge: the band's two branches lie within 1 meV of each other. Near Γ they have no splitting that is linear in k, or one with a coefficient under 0.05 eV Å. The fit gives about 0.009, which is too small to be resolved here.", "Spins at the conduction edge: the band's two branches lie within 1 meV of each other. Near Γ they have no splitting that is linear in k, or one with a coefficient under 0.05 eV Å."]}, "run_times": {"this_property": ["r²SCAN+SOC single point with band energies (56 atoms, 18 k-points, with a search for the band edges over many further k-points): 2.7 min on 16 vCPUs (AMD EPYC)."]}}